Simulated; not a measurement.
{"formula": "Tl3CdMn2Cl9", "space_group": "P-3m1", "property": "effective masses", "method": {"name": "r²SCAN+U+rVV10 without spin–orbit coupling or phonons, as the bare bands' conductivity masses, averaged over each edge's carriers at 300 K", "program": "The DFT code and BoltzTraP2 26.3.1"}, "notes": ["A carrier's mass is the harmonic mean over directions.", "The distance to the next band is the least at one k-point, among the states within 0.1 eV of the edge.", "The moments are held in their order, which a real crystal may have lost at 300 K. Another order, even of nearly the same energy, can halve or double a heavy mass.", "These masses can depend strongly on the U, and with the same U two codes differed by a quarter in one of our tests. Real carriers in such a crystal may hop as small polarons, which are left out.", "The remaining notes are on the crystal's structure and ground state.", "In our tests on five chlorides and bromides, the gap in r²SCAN with a U was up to 1.5 eV too narrow.", "r²SCAN+U+rVV10 can choose the wrong magnetic order, or give one to a crystal that really has none."], "caution": "Some of these results are doubtful; see the notes after them.", "values": {"electron_mass_mₑ": 0.4, "electron_masses_by_direction_mₑ": {"in the ab plane": 0.38, "along c": 0.44}, "electron_density_of_states_mass_mₑ": 0.39, "effective_density_of_conduction_states_at_300_K_per_cm3": 6.1e+18, "conduction_bottom_at": "Γ", "distance_to_the_next_conduction_band_of_its_spin_eV": 0.78, "hole_mass_mₑ": 4.7, "hole_masses_by_direction_mₑ": {"in the ab plane": 3.6, "along c": 12}, "hole_density_of_states_mass_mₑ": 13, "effective_density_of_valence_states_at_300_K_per_cm3": 1.1e+21, "valence_top_at": "L", "distance_to_the_next_valence_band_of_its_spin_eV": 0.0}, "structure": {"cell": {"a": 7.129, "c": 8.734}, "sites": [["Tl", "1a", 0, 0, 0], ["Tl", "2d", "1/3", "2/3", 0.3359], ["Cd", "1b", 0, 0, 0.5], ["Mn", "2d", "1/3", "2/3", 0.839], ["Cl", "3e", 0.5, 0, 0], ["Cl", "6i", 0.1698, 0.8302, 0.6714]], "relaxed_in": "r²SCAN+U+rVV10 (U = 1.7 eV on Mn)", "starting_structure": "a calculated one from the Alexandria database"}, "ground_state": {"method": "r²SCAN+U+rVV10", "program": "dft", "energy_above_hull_meV_per_atom": 30, "magnetic_order": "antiferromagnetic"}, "notes_on_the_results": {"on_the_method": {"known_error": "We have no test on magnets or on bands as narrow as its holes', whose masses depend strongly on the functional and the U, and whose real carriers often hop as small polarons."}}, "run_times": {"this_property": ["r²SCAN+U+rVV10 single point with band energies, 6 runs (15 atoms, 135 k-points, spin-polarised): from 22 s (bands at 22 k-points) to 2.4 min (bands at 320 k-points) on 16 vCPUs (Intel Xeon), summing to 7.1 min.", "BoltzTraP2, band interpolation and Boltzmann transport (15 atoms, 6 bands, 413 irreducible k-points): 7 s on 4 vCPUs (AMD EPYC).", "Together these used 1.9 vCPU-hours."]}}